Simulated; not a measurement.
{"formula": "Sr5PtIn2", "space_group": "Pbam", "property": "electric field gradients and quadrupole couplings", "method": {"name": "r²SCAN", "program": "dft", "known_error": "These runs use the DFT code's usual PAW data, as the ground state did."}, "notes": ["The gradients are for atoms at rest. Vzz is the tensor's principal value of largest size. A coupling is the size of eQVzz/h, for the isotope's tabulated quadrupole moment Q (Stone, IAEA, INDC(NDS)-0833, 2021). A site's number counts its element's sites in the structure's order.", "Spin–orbit coupling is left out, which can move the gradients at and beside Pt and In. In our tests it moved some heavy elements' by next to nothing, and Bi's in Bi₂Se₃ by over half.", "We haven't compared a gradient at Pt with measurement, so the known error doesn't cover it.", "The gradients are those of the magnetic state, whose order, uneven filling of the orbitals or slight distortion can give a site a gradient or an asymmetry that the structure's symmetry forbids. Where it makes a site's atoms differ, the largest is given. An NQR line leaves out the hyperfine field of that order, which would split it."], "caution": "Some of these results are doubtful; see the notes after them.", "structure": {"cell": {"a": 9.545, "b": 14.114, "c": 4.482}, "sites": [["Sr", "2a", 0, 0, 0], ["Sr", "4g", 0.1593, 0.3132, 0], ["Sr", "4h", 0.173, 0.583, 0.5], ["Pt", "2c", 0, 0.5, 0], ["In", "4h", 0.0468, 0.8223, 0.5]], "relaxed_in": "r²SCAN", "starting_structure": "a calculated one from the Alexandria database"}, "values": {"sites": {"Sr1": {"Vzz_1e21_V_per_m2": 8.9, "asymmetry": 0.06, "isotope": "87Sr", "quadrupole_coupling_size_MHz": 65.7, "highest_NQR_line_MHz": 10.9}, "Sr2": {"Vzz_1e21_V_per_m2": 2.29, "asymmetry": 0.84, "isotope": "87Sr", "quadrupole_coupling_size_MHz": 16.9, "highest_NQR_line_MHz": 2.64}, "Sr3": {"Vzz_1e21_V_per_m2": -2.07, "asymmetry": 0.39, "isotope": "87Sr", "quadrupole_coupling_size_MHz": 15.3, "highest_NQR_line_MHz": 2.51}, "Pt": {"Vzz_1e21_V_per_m2": -10.3, "asymmetry": 0.0, "Vzz_axis": "at 50° to its shortest bond (to Sr)"}, "In": {"Vzz_1e21_V_per_m2": 10.5, "asymmetry": 0.18, "isotope": "115In", "quadrupole_coupling_size_MHz": 196, "highest_NQR_line_MHz": 32.6}}}, "ground_state": {"method": "r²SCAN", "program": "dft", "energy_above_hull_meV_per_atom": 56, "magnetic_order": "ferromagnetic", "kind_of_order_is_decided_in_this_method": false}, "notes_on_the_results": {"notes": ["Among the atoms of Pt, Vzz lies along 2 different directions.", "By Löwdin's projections in the DFT code, Pt's d orbitals hold 9.25 electrons, and dxy + dx²−y² − (dxz + dyz)/2 − dz² is +0.01, with z along the axis of Vzz. These counts move charge from anions to cations, so they compare only between sites with like neighbours, and to about 0.03 electron. A positive imbalance makes Vzz more positive, but uneven p orbitals, which aren't counted, often outweigh it.", "The gradient at Pt is what is left of large parts that cancel.", "At Sr1, Sr2, Sr3 and In, a coarser mesh of k-points may change the gradient by up to a quarter, or by 0.04 × 10²¹ V/m² where it is small.", "Where the asymmetry is near 1, Vzz's sign and axis say little.", "The remaining notes are on the crystal's structure and ground state.", "The magnetic order is undecided, since the lowest states are too close to rank with confidence. DFT often gives a metal weak moments that the real one lacks, so this one's may not be real."]}, "run_times": {"this_property": ["r²SCAN single point with electric field gradients (16 atoms, 330 k-points, spin-polarised): 3.9 min on 16 vCPUs (Intel Xeon).", "r²SCAN single point with electric field gradients on a coarser k-mesh as a check (16 atoms, 162 k-points, spin-polarised): 77 s on 16 vCPUs (Intel Xeon).", "r²SCAN single point (16 atoms, 144 k-points, spin-polarised): 85 s on 16 vCPUs (AMD EPYC).", "Together these used 1.8 vCPU-hours."]}}